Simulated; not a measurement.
{"formula": "BaSnNb2O8", "space_group": "C2/m", "property": "elastic stiffness", "method": {"name": "r²SCAN, from the stresses under strains of about 1% with the atoms relaxed, at 0 K", "program": "dft", "known_error": "In our tests of r²SCAN on semiconductors and insulators without moments, the bulk modulus was typically 6% from the measured one (167 crystals), and the shear modulus 4%, mostly too high (57)."}, "notes": ["The constants are the independent ones, in Voigt's notation, with x along a and y in the plane of a and b.", "The first three moduli are a polycrystal's, as Hill's means of Reuss's and Voigt's bounds, and they give the sound speeds and the Debye temperature. The hydrostatic bulk modulus is a single crystal's, in the limit of zero pressure. The minimum conductivity is Cahill's estimate of what vibrations alone would carry in the same solid fully disordered, at high temperature, and isn't the crystal's.", "An elastically stable crystal can still have unstable vibrations.", "The values leave out spin–orbit coupling.", "The remaining notes are on the crystal's structure and ground state.", "In a wide-gap oxide of Ti, V, Nb, Ta, Mo or W, the gap in r²SCAN is typically 0 to 15% below the measured edge of absorption, by our tests."], "caution": "Some of these results are doubtful; see the notes after them.", "values": {"bulk_modulus_GPa": 42.4, "shear_modulus_GPa": 24.9, "young_modulus_GPa": 62.5, "poisson_ratio": 0.25, "elastically_stable": true, "elastic_constants_GPa": {"C11": 51.8, "C12": 33.6, "C13": 22.0, "C22": 140, "C23": 49.6, "C33": 91.3, "C44": 36.1, "C55": 25.2, "C66": 22.3, "C15": -20.9, "C25": -8.9, "C35": -9.4, "C46": -8.3}, "density_g_per_cm3": 4.56, "hydrostatic_bulk_modulus_GPa": 30.0, "bulk_modulus_bounds_GPa": [30.0, 54.8], "shear_modulus_bounds_GPa": [21.3, 28.6], "universal_anisotropy_index": 2.5, "bulk_over_shear_modulus": 1.7, "young_moduli_along_x_y_z_GPa": [29.0, 101, 71.2], "linear_compressibilities_along_x_y_z_per_TPa": [26.1, -0.15, 7.24], "longitudinal_sound_speed_km_per_s": 4.07, "transverse_sound_speed_km_per_s": 2.34, "mean_sound_speed_km_per_s": 2.6, "debye_temperature_K": 299, "minimum_lattice_thermal_conductivity_W_per_m_K": 0.73}, "structure": {"cell": {"a": 8.953, "b": 5.999, "c": 7.74, "beta": 92.52}, "sites": [["Ba", "2a", 0, 0, 0], ["Sn", "2c", 0, 0, 0.5], ["Nb", "4i", 0.3717, 0, 0.7093], ["O", "4i", 0.2243, 0, 0.5373], ["O", "4i", 0.2998, 0, 0.9209], ["O", "8j", -0.0141, 0.2365, 0.6925]], "relaxed_in": "r²SCAN", "starting_structure": "a calculated one from the Open Quantum Materials Database"}, "ground_state": {"method": "r²SCAN", "program": "dft", "energy_above_hull_meV_per_atom": 124, "magnetic_order": "none"}, "notes_on_the_results": {"notes": ["The crystal is so anisotropic that its polycrystal's bulk modulus, and what follows from that, is only a rough guide."]}, "run_times": {"this_property": ["r²SCAN relaxation in a fixed cell for the elastic constants, 9 runs (12 atoms, 96 k-points): from 6 s (1 step) to 33 s (6 steps) on 16 vCPUs, summing to 2.3 min."]}}